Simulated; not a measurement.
{"what": "The least recoil energy that knocks Mo off a surface, as in sputtering and in the ion step of plasma atomic layer etching", "surface": "bare Mo(110), then modified (added H: 9 in the cell, or 10.7 per nm²)", "kick": "It's given to the Mo atom, along the outward normal.", "series": "Other records change the material, its ending, the modifier, its coverage, the kicked atoms or the angle.", "method": "Born–Oppenheimer molecular dynamics in plane-wave PAW DFT, with r²SCAN in VASP, a cutoff of 400 eV and no dipole correction. It has a shifted 2×2 mesh, Gaussian smearing of 0.2 eV, whose free energy it follows, and the PAW files H and Mo.", "search": "The kicked atoms are given one common velocity, and the rest start still, at 0 K. Velocity Verlet moves them on VASP's forces, with no thermostat and a time step that keeps each move under about 0.1 Å. As bonds stretch, the electrons are solved again from spin-polarised starts, and a lower state is taken. A trial near the threshold then goes back to about where that state became the lower. The energy that it still gains is added to the outward motion of the kicked atoms and their ligands. A trial ends once the leading atom has turned back, or has come clear, with whatever it carries, by 2.5 Å more than the covalent radii's sum and at least 4 Å, or by 0.8 Å less once it's over the whole slab and pulled by under 0.2 eV/Å. One that does neither in 1.6 ps or 700 steps, or that nears the slab's next image, counts as not leaving. One that is clear counts as leaving if it has energy to spare. That is its kinetic energy along the normal, less the binding that remains and the numerical drift of the total energy, of which a hot molecule, or one with atoms that weren't kicked, is charged only its rise's share. The binding comes from the slab and the fragment calculated apart, each neutral and as it stands. Kicks are tried until one that takes it off and one that doesn't lie within 6%. That assumes that a stronger kick never does less, which can fail where the atom runs into others or can take them with it. Where that seemed likely, a weaker kick was tried too.", "limits": "This is one site and one direction, and counts only the first flight. What leaves is taken to be neutral, and the electrons stay in their lowest state that was found. Their total spin is free to change, which a real flight may be too quick for, and would then cost more. There are no vibrations, which would spread the threshold, and no spin–orbit coupling, which would lower it for a heavy open-shell atom. It isn't the ion energy at which sputtering begins, since an ion passes on only part of its energy, and that has to be turned outwards.", "check_against_measurements": "Three thresholds in r²SCAN were checked against electron-beam damage. A threshold's largest part is the energy to free an atom, which was checked by 24 elements' cohesive energies, without zero-point or spin–orbit terms. In r²SCAN those are a mean of 0.36 eV (6%) off, and the differences between elements 0.51 eV (25%), of which 94% have the right sign. The three thresholds meet the marks that were set beforehand, but those differences miss theirs, of 20%, so a comparison between elemental solids is rough. Mo's own cohesive energy is 5.70 eV, 16.5% under the measured one (Kittel, 2005). Its bonds to other elements weren't checked.", "slab": "Mo₆₀H₉, over 84 Å². The slab was cut from the bulk crystal, with 5 atomic layers. The lowest 2 are held at the bulk's places. The modified layer is the lowest, in r²SCAN+rVV10 in our DFT code, of those that learned potentials proposed after 11,520 trial structures. A plasma leaves a layer that is less ordered, and often thicker. Its lattice is r²SCAN+rVV10's, from our DFT code. Its free atoms were relaxed in r²SCAN in VASP, to a largest force of 0.04 eV/Å.", "threshold_in_r²SCAN": {"eV": 8.43, "between_eV": [8.2, 8.651], "found": "as the middle of those two kicks, to within 2.7%", "the_Mo_leaves_just_above_it_as": "Mo", "ratio_to_the_frozen_removal_energy": 1.06}, "the_kicked_atoms": {"about": "In r²SCAN, before the kick. Bonds are judged by distance, up to 1.25 times the covalent radii's sum, but none is counted between a compound's cations, and only one for an H on a non-metal. Bader's charges scatter by about 0.1 e between like atoms.", "kicked_mass_Da": 96.0, "depth_of_the_Mo_under_the_highest_atom_Å": 1.06, "bonds_to_the_rest_Å": {"Mo–Mo": [2.7, 2.7, 2.71, 2.71, 2.73, 2.73, 3.1, 3.13, 3.14, 3.15], "Mo–H": [1.91, 1.98, 1.99]}, "in_the_way": "Going straight, a kicked Mo would pass 1.61 Å from H 36. They're 1.91 Å apart at rest, and their covalent radii sum to 1.85. So it probably has to squeeze past, and the threshold may not be a measure of its bonds alone.", "Bader_charges_e": {"the_kicked_Mo": 0.35, "mean_of_the_atoms_that_hold_it": {"H": -0.42, "Mo": 0.16}}}, "frozen_removal_energy": {"about": "The energy to take the kicked atoms far away with every atom frozen, theirs and the slab's, as single points on the r²SCAN structure. The slab and the free atoms are each neutral, and each the lowest that a few starting spins led to. The other methods start from r²SCAN's electronic states, and only rVV10 has long-range dispersion. Nothing relaxes, so it's more than a desorption energy.", "eV": {"r²SCAN": 7.97, "r²SCAN+rVV10": 8.37, "PBEsol": 9.64, "RPBE": 7.64}, "the_methods": "agree that it costs energy", "spread_eV": 2.0, "spread_%_of_r²SCAN's": 25.1, "moments_in_r²SCAN_μB": {"free Mo": 6, "the slab that is left": 0.02}}, "trials_in_r²SCAN": [{"kick_eV": 8.2, "outcome": "the Mo turned back", "after_fs": 423, "steps_calculated": 196, "highest_rise_Å": 4.23, "gained_by_changes_of_spin_state_eV": 0.01, "drift_of_the_total_energy_%_of_the_kick": 0.3}, {"kick_eV": 8.651, "outcome": "Mo leaves", "after_fs": 236, "steps_calculated": 110, "highest_rise_Å": 4.57, "kinetic_energy_along_the_normal_eV": 0.38, "binding_that_remains_eV": 0.15, "spare_eV": 0.21, "gained_by_changes_of_spin_state_eV": 0.01, "drift_of_the_total_energy_%_of_the_kick": 0.2}, {"kick_eV": 11.46, "outcome": "Mo leaves", "after_fs": 139, "steps_calculated": 65, "highest_rise_Å": 4.69, "kinetic_energy_along_the_normal_eV": 3.38, "binding_that_remains_eV": 0.14, "spare_eV": 3.21, "gained_by_changes_of_spin_state_eV": 0.03, "drift_of_the_total_energy_%_of_the_kick": 0.2}], "the_slowest_flight_that_left": {"about": "In r²SCAN, after the kick of 8.651 eV. The rise, the kinetic energy and the pull are along the normal, for the centre of mass of the kicked atoms with any ligands that hung on them, less any that have broken away. Their moment is that within the PAW spheres, which hold only part of it.", "columns": ["fs", "rise_Å", "kinetic_energy_eV", "the_cell's_potential_energy_eV", "pull_back_eV_per_Å", "moment_μB"], "rows": [[13.95, 0.56, 7.35, 1.12, 2.99, 0.0], [27.15, 1.05, 6.1, 2.43, 2.51, 2.09], [42.55, 1.56, 4.85, 3.6, 2.47, 2.74], [57.95, 2.01, 3.72, 4.66, 2.49, 3.44], [77.75, 2.5, 2.55, 5.79, 2.18, 3.92], [104.15, 3.03, 1.55, 6.86, 1.56, 4.28], [134.95, 3.51, 0.93, 7.44, 0.94, 4.44], [176.72, 4.01, 0.56, 7.65, 0.51, 4.51], [229.45, 4.52, 0.39, 7.74, 0.22, 4.55]], "hardest_pull_eV_per_Å": 3.11, "at_a_rise_of_Å": 0.39, "as_Mo_comes_clear": {"angle_from_the_normal_deg": 31, "kinetic_energy_of_its_sideways_motion_eV": 0.14, "kinetic_energy_of_the_slab_eV": 0.35, "largest_move_of_an_atom_of_the_slab_Å": 0.44}}, "least_energy_of_a_particle_that_could_give_the_kick": {"about": "By the kinematics of one elastic head-on collision, from the r²SCAN threshold. They hold only for one direct hit from behind the atom, as by an electron that has crossed a thin foil, and aren't thresholds for a plasma's ions.", "an_ion_eV": {"He": 54.8, "Ne": 14.7, "Ar": 10.1, "Kr": 8.46, "Xe": 8.63}, "an_electron_keV": 288.0}, "tests_of_the_method": {"The frozen removal energy in r²SCAN on a shifted 4×4 mesh": {"eV": 7.91, "difference_eV": -0.07, "difference_%": -0.9}}, "structure": {"about": "In Å, with atoms counted from 0.", "cell": [[10.428, 0.0, 0.0], [-3.792, 8.044, 0.0], [0.0, 0.0, 23.9]], "symbols": ["Mo", "Mo", "Mo", "Mo", "Mo", "Mo", "Mo", "Mo", "Mo", "Mo", "Mo", "Mo", "Mo", "Mo", "Mo", "Mo", "Mo", "Mo", "Mo", "Mo", "Mo", "Mo", "Mo", "Mo", "Mo", "Mo", "Mo", "Mo", "Mo", "Mo", "Mo", "Mo", "Mo", "Mo", "Mo", "Mo", "H", "H", "H", "Mo", "Mo", "Mo", "Mo", "Mo", "Mo", "Mo", "Mo", "Mo", "Mo", "Mo", "Mo", "H", "H", "H", "Mo", "Mo", "Mo", "Mo", "Mo", "Mo", "Mo", "Mo", "Mo", "Mo", "Mo", "Mo", "H", "H", "H"], "positions": [[-0.474, 4.692, 2.0], [0.0, 7.373, 2.0], [1.422, 0.67, 2.0], [1.896, 3.352, 2.0], [2.37, 6.033, 2.0], [4.266, 2.011, 2.0], [4.74, 4.692, 2.0], [5.214, 7.373, 2.0], [6.636, 0.67, 2.0], [7.11, 3.352, 2.0], [-2.844, 6.033, 2.0], [-0.948, 2.011, 2.0], [0.948, 5.362, 4.223], [5.214, 0.0, 4.223], [2.844, 1.341, 4.223], [3.318, 4.022, 4.223], [3.792, 6.703, 4.223], [5.688, 2.681, 4.223], [6.162, 5.362, 4.223], [0.0, 0.0, 4.223], [8.058, 1.341, 4.223], [-1.896, 4.022, 4.223], [-1.422, 6.703, 4.223], [0.474, 2.681, 4.223], [2.371, 6.033, 6.448], [6.636, 0.672, 6.452], [4.264, 2.011, 6.449], [4.741, 4.692, 6.446], [3.8, 6.686, 8.682], [8.065, 1.331, 8.68], [5.688, 2.683, 8.695], [6.164, 5.35, 8.68], [5.215, 7.338, 10.838], [-0.934, 1.985, 10.88], [7.143, 3.335, 10.84], [-2.812, 5.958, 10.824], [6.385, 8.575, 11.917], [-2.618, 1.892, 11.936], [-4.538, 5.904, 11.936], [7.111, 3.352, 6.448], [11.375, -2.009, 6.452], [9.004, -0.671, 6.449], [9.481, 2.011, 6.446], [8.54, 4.005, 8.682], [12.804, -1.35, 8.68], [10.428, 0.001, 8.695], [10.904, 2.669, 8.68], [9.955, 4.657, 10.838], [3.806, -0.696, 10.88], [11.883, 0.654, 10.84], [1.928, 3.276, 10.824], [11.124, 5.894, 11.917], [2.122, -0.789, 11.936], [0.202, 3.223, 11.935], [8.059, 8.714, 6.448], [12.323, 3.353, 6.452], [9.952, 4.692, 6.449], [10.429, 7.373, 6.446], [9.488, 9.368, 8.682], [13.752, 4.013, 8.68], [11.376, 5.364, 8.694], [11.852, 8.031, 8.68], [10.903, 10.02, 10.838], [4.754, 4.666, 10.88], [12.831, 6.016, 10.84], [2.876, 8.639, 10.824], [12.072, 11.257, 11.917], [3.07, 4.573, 11.936], [1.15, 8.585, 11.935]], "held_atoms": [0, 1, 2, 3, 4, 5, 6, 7, 8, 9, 10, 11, 12, 13, 14, 15, 16, 17, 18, 19, 20, 21, 22, 23], "kicked_atoms": [33], "direction_of_the_kick": [0, 0, 1], "moves_of_over_0.2_Å_by_the_end_of_the_trial_at_8.651_eV": {"Mo 33": [-0.39, 0.78, 4.57], "H 36": [-0.02, 0.04, -0.44], "H 37": [-0.08, -0.25, -0.25], "H 53": [0.26, -0.12, -0.25]}}, "run_times": ["r²SCAN relaxation in VASP (69 atoms): 983 s on 32 vCPUs (AMD EPYC).", "single point in VASP (r²SCAN), 6 runs (68 to 69 atoms): 227 to 1,420 s each on 32 vCPUs (AMD EPYC).", "single points of a free atom or molecule in VASP, in several spin states (r²SCAN) (1 atoms): 260 s on 16 vCPUs (AMD EPYC).", "a leg of a r²SCAN trajectory in VASP, 15 runs (69 atoms): 2,227 to 6,341 s each on 32 vCPUs (AMD EPYC, Intel Xeon).", "single points in VASP (r²SCAN, r²SCAN+rVV10, PBEsol, RPBE), 2 runs (68 to 69 atoms): 374 to 525 s each on 32 vCPUs (AMD EPYC, Intel Xeon).", "single points of a free atom or molecule in VASP, in several spin states (r²SCAN, r²SCAN+rVV10, PBEsol, RPBE) (1 atoms): 277 s on 16 vCPUs (AMD EPYC).", "r²SCAN single point in VASP, with Bader's charges by critic2 (69 atoms): 396 s on 32 vCPUs (Intel Xeon)."]}